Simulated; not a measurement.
{"film": "amorphous In–Ga–Zn oxide (In:Ga:Zn = 5:1:6)", "defect": "a doubly ionised oxygen vacancy", "series": "Oxygen vacancies in whole cells of amorphous In–Ga–Zn oxides, from film to film", "method": "Plane-wave PAW DFT in our DFT code, at the one k-point (¼, ¼, ¼) and at the film's own fixed lattice. r²SCAN found the structures, with the middle of a smooth cutoff at 330 eV in the searches and then at 540 eV. HSE06, DD-PBE0 and HISS are single points at those structures, at 510 eV. DD-PBE0 has 1/ε∞ = 0.256 of exact exchange, by the film's calculated ε∞, and HISS is a double range-separated hybrid. An even number of electrons was relaxed without spin, and then tested for a lower magnetic state in r²SCAN, but not in the hybrids. \"HSE06, relaxed\" has each structure converged again in HSE06. The search alone was at the k-point (½, ½, ½). A site is named by the metals about its O in the perfect film. A vacancy's site is the O's place that is left over when all O are matched to those by the least movement. The vacancy was relaxed at every O, and again with each near O halfway into it. Further starts came from a learned potential, which relaxed nine hard shakes at every O, and annealed the 16 lowest sites for 16 ps at up to 900 K. The neutral vacancy was relaxed at every O and about the lowest ionised forms, with metals drawn together, but had no anneal of its own, which may raise the level. A neutral form counts only if it keeps its electrons, though one that gives them to the conduction band may lie lower. A minimum or a hop wasn't kept if its atoms that move over 0.5 Å (16 or more, for a neutral form) form a chain across the cell, and so join their own images. A glass can relax for good when it's disturbed. So at low or limiting minima the defect was undone and the film relaxed, and any gain of over 0.05 eV was added back there, and at each minimum that is nearer to that film than to the first. That test can miss a gain, so a low site may still owe some of its depth to one. It can also find a gain that a form hadn't taken, which puts that form too high. A vacancy's O was put back in its own place and in other holes, 24 of them for the lowest sites. A minimum's chain across the cell was counted from the first film. But once the search had ended, up to two refused minima of charge +2 were tested further, if they lay over 0.05 eV under the lowest and had no chain as counted from a film that had relaxed for good. Each was kept if it stayed that low after more tests for a gain, and also after allowing for its change against plain vacancies in a cell four times as large. A gain that those tests found was also added back at any kept minimum that is nearer to its film than to every earlier one. The table's energies are r²SCAN single points at 540 eV on the search's structures. An O's lowest minimum may also be one that the search for hops came upon, and the low sites were searched hardest. The cell's lowest were relaxed again at 540 eV. A linear fit of ours, of the hybrids' energies to interatomic distances, then picked any further minima of charge +2 that a hybrid might put under the lowest, and up to three of those were converged too. One was passed over if it lay in another relaxed film, or if its own or a neighbour's undoing showed a gain in r²SCAN, or by that fit one of over half its depth in a hybrid. No value is the fit's. A formation energy has the Fermi level at the same method's conduction edge, with the atoms at rest, counts O from ½O₂ and H from ½H₂, and has Kumagai and Oba's correction for a charge's images, as the mean over the cell's converged structures at that charge. The level is the Fermi level at which the lowest forms that were found at the two charges tie, wherever they lie in the cell. It's counted from that edge, so one in the gap is negative. Lengths, charges and harmonic wavenumbers are r²SCAN's. In, Ga and Zn count as bonded to O within 2.65, 2.35 and 2.5 Å, and to H within 2.45, 2.2 and 2.25. A bond to O is broken or made if it passes that by 0.15 Å on both sides.", "film's_making": "The film is modelled by 7 cubic, periodic and stoichiometric cells of 162 atoms, with no surface and no hydrogen of their own. A learned potential cooled each from a melt, at 10 K/ps from 1,900 to 700 K, at no pressure. 1 more of this film's cells was dropped for beginning to crystallise. r²SCAN relaxed the cells to zero pressure, though a cube keeps a shear stress of about 1 GPa, and aged them: it put a vacancy (neutral, and +2) or a proton at each O, or a hydride beside each metal atom, relaxed, undid that and relaxed again, and kept any form that was over 0.04 eV lower with no O–O or metal–metal bond. A wider search can still find lower ones. A sputtered or ALD film isn't made so, and its structure may differ.", "known_errors": "In six cells of different compositions, r²SCAN's search for the ionised vacancy went on with more starts at every O, about 65% more hops and a longer anneal at 1,000 K, which lowered the lowest site in two, by 0.05 and 0.15 eV (2 and 10% of the long-range barrier). None of those cells was of lowered density. A minimum that is nearer to several relaxed films than to the first takes the greatest of their gains, which may be too much. At the search's own sites every method takes r²SCAN's gain, which the lowest has in about a third of the cells. Some of a site's depth in a hybrid may be a gain of the film's that r²SCAN lacks. The remaining tests were of defects at single sites in such films. Forms in five compositions were relaxed again in cells eight times as large, in r²SCAN at the lower cutoff and with no new search. Some bare vacancies then gave their electrons to the band, and fell by 0.4 to 1.5 eV (30% of r²SCAN's gap or more), so the small cell can hold forms that a film wouldn't. They were all three neutral ones whose filled level lay within 0.3 eV of the conduction edge, three of 13 from there to 0.7, and seven of nine at +1 within 0.6, but none of 13 deeper forms. With electrons kept at the defect, 39 levels moved by 0.05 eV (root mean square; 4% of that gap), and 81 formation energies by 0.06, but 20 others, in which more than five atoms move over 0.5 Å, by 0.18 (15%). At the same structures, 16 r²SCAN levels differed in VASP by 0.04 eV, and 40 formation energies by 0.07 (root mean squares; 3 and 5% of the gap). From each method's conduction edge, 29 levels lay on average 0.57 eV higher in r²SCAN than in the RPA with G₀W₀'s edge, and 0.40 higher in HSE06 (19 and 14% of G₀W₀'s gap). DD-PBE0's and HISS's differed from the RPA's by 2 and 5% of it (root mean squares), though their gaps are 17% wider.", "lab_check": "We found no measured thermodynamic level or formation energy of this defect in an amorphous film, so those and their trends with composition are unchecked. In crystalline ZnO, each method makes the vacancy deep, with no stable +1 charge, as is observed. Its filled level's depth there was 32% (1.0 eV) less than its absorption peak's energy in HSE06, which misses our bar of 0.8 eV, and 9 to 11% less in DD-PBE0 and HISS. With no bar set, 53 neutral vacancies' filled levels in amorphous InGaZnO₄ were compared with the mean optical depths of states in two sorts of transistor, which were put down to vacancies only by comparison with DFT. On average HSE06's were 17 and 31% too shallow, DD-PBE0's 36 and 13% too deep, and HISS's within 15%. HSE06's gap of amorphous InGaZnO₄ is 21% under measured ones, and DD-PBE0's and HISS's are 8 to 9% over.", "cell": {"name": "cell 5", "atoms": "In30 Ga6 Zn36 O90", "side_Å": 12.78, "film's_density_g/cm³": 6.14, "defects_per_cm³": "5e+20"}, "table_in_r²SCAN": {"columns": "the O that was taken out and its metals; after a plain relaxation, the O whose place is vacant, the furthest move of an atom in Å and the energy; and the energy of the lowest minimum that was found with the first O's place vacant. Energies are in eV, over the table's lowest.", "rows": ["72 In2GaZn 72 0.8 1.84 1.84", "73 InZn2 73 1.3 1.48 1.24", "74 In2Zn2 74 0.7 1.58 1.53", "75 In2Zn2 75 0.7 1.12 0.64", "76 Zn4 76 0.9 1.56 1.56", "77 In2Zn 77 0.9 1.43 1.43", "78 In2Zn2 78 0.5 0.44 0.44", "79 InZn3 79 0.5 1.38 1.37", "80 In2Zn2 138 2.7 0.19 1.04", "81 In3Zn 81 0.4 1.44 1.44", "82 InGaZn2 138 3.4 0.19 3.02", "83 In2Zn2 83 0.7 0.98 0.47", "84 In3Zn 84 0.6 1.83 1.41", "85 In3 85 1.0 0.89 0.84", "86 In2Zn2 86 0.4 1.32 1.26", "87 In2GaZn 87 1.0 0.31 0.14", "88 In2Zn2 88 1.1 1.57 1.35", "89 In3Zn 89 1.5 1.12 1.12", "90 In2Zn2 90 1.1 1.29 1.29", "91 In2Zn2 91 0.7 1.84 1.75", "92 In2Zn 92 0.7 0.91 0.77", "93 In2Zn2 93 1.0 1.16 1.14", "94 In2Zn2 94 0.9 1.37 1.34", "95 InGaZn2 95 0.9 1.58 1.51", "96 In2Zn2 126 2.0 0.60 1.42", "97 In3Zn 105 2.0 0.12 0.15", "98 In2Zn 98 1.2 0.81 0.60", "99 In3Zn 99 0.8 0.44 0.34", "100 InZn3 100 1.0 1.11 0.27", "101 In2Zn 97 1.8 0.41 0.59", "102 In2Zn2 102 0.5 1.36 1.30", "103 In2Zn 103 0.4 2.64 2.62", "104 In2Zn2 104 0.7 0.53 0.38", "105 In2Zn2 105 0.6 0.38 0.11", "106 InZn3 106 1.6 0.98 0.98", "107 In3 107 1.2 0.51 0.51", "108 In3Zn 108 0.7 1.29 1.29", "109 In2GaZn 109 0.9 0.65 0.65", "110 In2Zn 110 1.5 1.07 1.00", "111 InZn2 111 1.0 0.91 0.33", "112 In2GaZn 112 1.0 1.69 1.18", "113 In2Zn2 113 0.6 1.33 1.27", "114 GaZn3 114 1.0 0.43 0.23", "115 In2Zn2 127 1.7 1.14 1.89", "116 InGaZn 107 2.7 0.61 none", "117 InZn3 117 0.7 0.88 0.64", "118 In2Zn 118 0.5 1.19 1.17", "119 In2Zn 119 0.5 0.95 0.80", "120 In3 120 0.4 1.55 1.55", "121 InZn3 121 0.5 0.40 0.24", "122 InGaZn2 122 0.8 1.24 1.24", "123 In3Ga 123 0.8 0.35 0.35", "124 Zn4 124 1.3 2.78 2.57", "125 In3Zn 125 0.7 1.42 1.42", "126 InZn3 126 1.2 0.60 0.15", "127 In3Zn 127 0.7 0.74 0.74", "128 In3Zn 128 1.1 1.96 1.94", "129 In3Zn 129 0.3 1.91 1.33", "130 In2Zn 130 0.7 1.81 1.33", "131 InZn3 131 0.8 1.38 1.31", "132 In2Ga 132 0.9 2.83 2.68", "133 InGaZn2 133 0.9 0.51 0.23", "134 InGaZn2 134 0.8 1.33 1.33", "135 In3Zn 135 1.1 1.40 1.39", "136 InGaZn2 136 0.5 0.19 0.12", "137 In3Zn 137 0.8 2.15 2.15", "138 InZn3 138 0.6 0.19 0.00", "139 In3 139 0.7 0.84 0.67", "140 InGaZn2 148 2.1 1.36 2.03", "141 InZn3 141 0.8 2.30 1.23", "142 In3Zn 142 0.5 1.62 1.62", "143 InGaZn2 143 1.1 2.33 2.33", "144 InGaZn2 136 2.2 0.14 0.52", "145 InGaZn 145 1.1 1.94 1.29", "146 InZn3 146 0.9 1.53 1.53", "147 InGaZn2 147 0.7 1.47 1.47", "148 In2Zn2 148 1.0 1.13 1.13", "149 InGaZn 109 2.2 0.65 1.25", "150 In3 150 0.9 1.34 1.11", "151 GaZn2 151 0.8 2.61 2.55", "152 InGa2 148 2.1 1.50 none", "153 InGaZn 138 2.1 0.33 1.04", "154 In3Zn 154 0.8 0.85 0.85", "155 InGaZn2 155 0.7 1.56 1.56", "156 Zn4 156 1.1 0.89 0.82", "157 InZn3 157 0.9 1.65 1.26", "158 In2Zn2 158 0.9 1.19 1.19", "159 InZn2 159 0.9 1.21 1.16", "160 InZn3 160 1.8 0.73 0.73", "161 In2Zn2 161 0.6 1.14 1.07"], "after_a_plain_relaxation": {"mean_eV": 1.18, "standard_deviation_eV": 0.62, "mean_by_metals_eV": {"InGaZn": "0.88 at 4 sites", "In3": "1.03 at 5 sites", "InGaZn2": "1.08 at 11 sites", "In2Zn2": "1.08 at 20 sites", "InZn3": "1.10 at 12 sites", "In2GaZn": "1.12 at 4 sites", "InZn2": "1.20 at 3 sites", "In2Zn": "1.25 at 9 sites", "In3Zn": "1.31 at 14 sites", "Zn4": "1.74 at 3 sites"}}}, "cell's_gap_eV": {"r²SCAN": 1.11, "HSE06": 2.16, "DD-PBE0": 2.91, "HISS": 3.03, "HSE06, relaxed": 2.22}, "lowest_at_charge_+2": [{"site": "O 138 (InZn3)", "its_metals_in_the_perfect_film_(and_how_many_O_each_has)": "Zn at 1.95 Å (4 O), Zn at 2.18 Å (5 O), Zn at 2.21 Å (5 O), In at 2.29 Å (6 O)", "film's_change": {"furthest_move": "Zn by 1.30 Å", "move_over_0.5_Å": "3 Zn, 4 O and 1 Ga", "bonds_broken": "2 In–O and 2 Zn–O", "bonds_made": "1 In–O, 1 Ga–O and 4 Zn–O"}, "atoms_within_3.5_Å_xyz": "Zn 1.29 -0.66 1.82; Zn 0.67 2.39 0.11; O 1.65 -1.94 0.32; O 1.84 1.14 1.37; In -0.46 -2.55 0.24; Zn -0.97 -0.26 -2.46; Zn 1.96 -1.11 -1.48; O -0.33 -2.01 -1.82; O -0.45 -1.63 2.20; O 1.01 0.14 -2.70; O -0.82 2.58 -1.15; Ga -2.37 1.71 -0.67; O -2.58 0.18 -1.58; O -2.69 1.71 1.13", "formation_energy_eV": {"r²SCAN": 1.86, "HSE06": 2.0, "DD-PBE0": 2.68, "HISS": 3.06, "HSE06, relaxed": 2.05}}, {"site": "O 105 (In2Zn2)", "its_metals_in_the_perfect_film_(and_how_many_O_each_has)": "Zn at 2.00 Å (4 O), Zn at 2.03 Å (5 O), In at 2.11 Å (5 O), In at 2.35 Å (5 O)", "film's_change": {"furthest_move": "O by 1.15 Å", "move_over_0.5_Å": "3 O, 1 Zn and 1 In", "bonds_broken": "1 In–O and 1 Zn–O", "bonds_made": "2 In–O, 1 Ga–O and 2 Zn–O"}, "atoms_within_3.5_Å_xyz": "O -1.06 0.20 -1.68; Zn -1.91 -0.83 -0.10; O 1.15 0.17 2.02; Zn 0.01 1.65 1.67; O 1.46 -1.85 -0.81; In 2.36 -0.73 0.60; In 0.65 -0.83 -2.50; O -1.39 -1.90 1.51; Zn -0.39 -0.86 2.88; O -1.15 2.75 0.61; In -1.34 2.43 -1.43; O -1.50 0.82 2.80; O -3.22 0.61 0.27; O 1.93 0.95 -2.56", "formation_energy_eV": {"r²SCAN": 1.96, "HSE06": 2.15, "DD-PBE0": 2.83, "HISS": 3.27, "HSE06, relaxed": 2.21}}, {"site": "O 105 (In2Zn2)", "its_metals_in_the_perfect_film_(and_how_many_O_each_has)": "Zn at 2.00 Å (4 O), Zn at 2.03 Å (5 O), In at 2.11 Å (5 O), In at 2.35 Å (5 O)", "film's_change": {"furthest_move": "O by 1.12 Å", "move_over_0.5_Å": "2 O, 1 Zn and 1 In", "bonds_broken": "1 In–O", "bonds_made": "2 In–O and 3 Zn–O"}, "atoms_within_3.5_Å_xyz": "O -1.07 0.21 -1.71; Zn -1.92 -0.82 -0.13; Zn 0.03 1.61 1.63; O 1.21 0.15 2.01; O 1.51 -1.85 -0.78; In 2.45 -0.86 0.70; In 0.67 -0.81 -2.47; O -1.27 -1.90 1.44; O -1.11 2.72 0.58; Zn -0.36 -0.86 2.87; In -1.36 2.43 -1.47; O -1.47 0.82 2.78; O -3.22 0.61 0.30; O 1.94 1.00 -2.53", "formation_energy_eV": {"r²SCAN": 1.97, "HSE06": 2.12, "DD-PBE0": 2.8, "HISS": 3.18, "HSE06, relaxed": 2.18}}, {"site": "O 136 (InGaZn2)", "its_metals_in_the_perfect_film_(and_how_many_O_each_has)": "Zn at 2.01 Å (4 O), Zn at 2.06 Å (5 O), Ga at 2.08 Å (5 O), In at 2.13 Å (6 O)", "film's_change": {"furthest_move": "O by 0.67 Å", "move_over_0.5_Å": "2 O and 1 In", "bonds_broken": "2 In–O and 2 Zn–O", "bonds_made": "1 In–O and 2 Ga–O"}, "atoms_within_3.5_Å_xyz": "O -1.27 1.69 0.51; In 0.22 1.33 1.84; Ga -1.40 1.37 -1.26; Zn -1.60 -1.76 -0.01; O -2.10 -0.33 -1.31; Zn 1.68 -1.85 0.04; O 0.05 -2.46 -0.69; O 1.86 1.95 0.34; O 1.54 -0.13 2.46; O -0.10 1.53 -2.55; O 3.15 -0.69 -0.27; In 1.84 2.05 -1.73; O -1.61 -2.21 1.92; Zn 3.13 0.67 1.28", "formation_energy_eV": {"r²SCAN": 1.99, "HSE06": 2.12, "DD-PBE0": 2.79, "HISS": 2.99, "HSE06, relaxed": 2.18}}], "lowest_at_charge_0,_from_210_starts": [{"site": "O 111 (InZn2)", "trapped_electrons": {"of_the_highest_filled_level": "Zn with 3 O has 15% (and gains 0.46 e), In with 3 O has 13% (and gains 0.50 e), Zn with 3 O has 9% (and gains 0.24 e)", "closest_of_those_metals": "Zn–Zn at 2.63 Å, against 3.08 in the perfect film"}, "film's_change": {"furthest_move": "In by 0.50 Å"}, "atoms_within_3.5_Å_xyz": "Zn -0.12 -0.95 1.09; In 0.52 1.47 0.14; Zn 0.18 -0.89 -1.52; O 0.36 1.81 -1.89; O -1.18 -0.14 2.52; O -1.28 -2.45 0.78; O -0.96 2.76 1.04; O 2.04 -0.54 -2.31; O -2.48 1.64 -1.15; O -1.46 -0.71 -2.77; In -2.50 1.32 1.61; O 1.29 -1.90 2.30; O 3.20 -0.40 0.54; O 2.20 2.40 0.99; O 0.09 -2.88 -1.88", "formation_energy_eV": {"r²SCAN": 2.83, "HSE06": 2.7, "DD-PBE0": 2.72, "HISS": 3.18, "HSE06, relaxed": 2.7}}, {"site": "O 107 (In3)", "trapped_electrons": {"of_the_highest_filled_level": "In with 3 O has 22% (and gains 0.68 e), In with 4 O has 13% (and gains 0.41 e)", "closest_of_those_metals": "In–In at 2.99 Å, against 3.66 in the perfect film"}, "film's_change": {"furthest_move": "O by 0.66 Å", "move_over_0.5_Å": "1 O", "bonds_broken": "1 Zn–O", "bonds_made": "1 Ga–O"}, "atoms_within_3.5_Å_xyz": "In 0.27 -0.05 1.65; In 1.28 -0.64 -1.10; In -2.18 -0.64 -1.13; O -0.42 -0.86 -2.36; O -0.45 -1.97 1.99; O -2.83 -0.39 0.78; O -1.03 2.70 0.66; O 2.24 1.18 -1.56; O 1.60 -2.60 -0.27; Zn -0.30 -3.04 0.46; O -2.06 1.35 -1.88; O -1.27 0.71 2.97", "formation_energy_eV": {"r²SCAN": 2.84, "HSE06": 2.67, "DD-PBE0": 2.7, "HISS": 3.2, "HSE06, relaxed": 2.67}}], "level_(+2/0)_from_the_conduction_edge_eV": {"r²SCAN": 0.49, "HSE06": 0.34, "DD-PBE0": 0.01, "HISS": 0.1, "HSE06, relaxed": 0.31}, "methods_agree_on_its_sign": true, "notes": ["The defect was undone at 44 minima of charge +2, and the film gained under 0.05 eV at each."], "run_times": ["rough r²SCAN relaxations of a search, in our DFT code, 114 runs (161 atoms): 55 to 2,126 s each on 4 vCPUs (AMD EPYC, Intel Xeon).", "relaxations with a learned potential, and not DFT, 2 runs (161 atoms): 43 to 69 s each on one shared H100.", "anneals by molecular dynamics, and relaxations with a learned potential, and not DFT, 2 runs (161 atoms): 248 to 252 s each on one shared H100.", "r²SCAN single points at the search's sites, with the search for lower states, in our DFT code, 7 runs (161 atoms): 23 to 196 s each on one H100.", "r²SCAN relaxation and single point, in our DFT code, 9 runs (161 atoms): 139 to 611 s each on 8 vCPUs (AMD EPYC, Intel Xeon).", "single points in HSE06, DD-PBE0, HISS, with the search for lower states, in our DFT code, 21 runs (161 atoms): 41 to 92 s each on one H100.", "HSE06 relaxation and single point, in our DFT code, 9 runs (161 atoms): 22 to 61 s each on one H100.", "r²SCAN relaxation and single point, in our DFT code (162 atoms): 17 s on one H200.", "single points in HSE06, DD-PBE0, HISS, with the search for lower states, in our DFT code (162 atoms): 48 s on one H200.", "HSE06 relaxation and single point, in our DFT code (162 atoms): 26 s on one H200.", "rough r²SCAN relaxations of a search, in our DFT code (162 atoms): 46 s on 8 vCPUs (AMD EPYC).", "single points in r²SCAN, HSE06, DD-PBE0, HISS, with the search for lower states, in our DFT code (162 atoms): 128 s on one H200.", "single points in HSE06, with the search for lower states, in our DFT code (162 atoms): 34 s on one H200.", "the whole cell's rough r²SCAN force constants, by finite differences, in our DFT code, 19 runs (161 atoms): 124 to 249 s each on one H100.", "r²SCAN saddle search and single point, in our DFT code, 12 runs (161 atoms): 181 to 1,163 s each on 8 vCPUs (AMD EPYC, Intel Xeon).", "HSE06 saddle search and single point, in our DFT code, 12 runs (161 atoms): 29 to 79 s each on one H100.", "the molecule O₂ in each method, in our DFT code (2 atoms): 66 s on one H200."]}